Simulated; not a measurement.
{"formula": "Sc3ZrSb4", "space_group": "Cmmm", "property": "surface energy and work function", "of": {"face": "(2 0 1)", "termination": "Sc3ZrSb4, with Sc3ZrSb4 at 2.92 Å beneath it as cut"}, "method": {"name": "r²SCAN+rVV10 on a slab", "program": "dft", "known_error": "In our r²SCAN tests, work functions were 0.2 eV too low on average and up to 0.7 (37 faces of 16 crystals), and five elements' mean surface energies within 21% of measurement; compounds' are untested."}, "notes": ["The surface stress is rough: in our test on one face of a metal, it went from 0.8 to 1.9 N/m with the mesh and the thickness.", "The cut breaks 8.8 Sc–Sb (2.92 Å) and 2.9 Zr–Sb (2.93 Å) bonds per nm², for the two new faces together.", "The slab is bare and stoichiometric. A learned potential (PET-OMat) chose its cut and starting positions, from which r²SCAN+rVV10 relaxed it. A reconstruction may have been missed, and no other thickness was tried.", "The values leave out spin–orbit coupling."], "structure": {"cell": {"a": 8.275, "b": 11.688, "c": 4.126}, "sites": [["Sc", "2a", 0, 0, 0], ["Sc", "4f", 0.25, 0.25, 0.5], ["Zr", "2b", 0.5, 0, 0], ["Sb", "4h", 0.2491, 0, 0.5], ["Sb", "4i", 0, 0.2495, 0]], "relaxed_in": "r²SCAN+rVV10", "starting_structure": "a calculated one from the Alexandria database", "slab": {"atoms": 32, "thickness_A": 11.7, "surface_cell": {"a": 8.26, "b": 8.26, "gamma": 90.0}}}, "values": {"surface_energy_J_per_m2": 0.72, "work_function_eV": 4.06, "tensile_surface_stress_averaged_over_directions_N_per_m": 1.6, "outer_atoms_move_out_from_slab_middle_A": {"Sb": 0.17, "Sc": -0.16, "Zr": -0.26}}, "ground_state": {"method": "r²SCAN+rVV10", "program": "dft", "energy_above_hull_meV_per_atom": 18, "magnetic_order": "none"}, "run_times": {"this_property": ["The learned potential PET-OMat, first guess at the structure, which DFT may not use (8 atoms): 6 s on 4 vCPUs (AMD EPYC).", "The learned potential PET-OMat, screening and relaxations of candidate slabs, 3 runs (at most 112 atoms): from 23 s (1 face) to 1.9 min (13 faces) on 16 vCPUs, summing to 2.8 min.", "r²SCAN+rVV10 relaxation in a fixed cell, 3 runs (cell with vacuum): from 22 s (32 atoms, 25 k-points, 4 steps) to 55 s (24 atoms, 45 k-points, 4 steps) on 16 vCPUs, summing to 2.0 min.", "r²SCAN+rVV10 single point, 6 runs: from 15 s (8 atoms, 1,127 k-points) to 87 s (32 atoms, 56 k-points, cell with vacuum) on 16 vCPUs, summing to 4.7 min.", "Together these used 2.5 vCPU-hours.", "These runs were for 3 cuts of its faces together."]}}